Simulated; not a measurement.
{"formula": "Nb2S9", "space_group": "P-1", "property": "doping limits", "method": {"name": "r²SCAN+rVV10 supercells of the charged native defects, at one k-point, corrected for their size, and set against HSE06's band edges", "program": "VASP 6.6.1, with our DFT code for the band edges and the permittivity, and pydefect 0.10.1 for the correction", "known_error": "Where two crystals' limits differed by 0.75 eV or more, the one with the lower value had reached the higher measured carrier density in 26 of 26 p-type pairs, mostly against three oxides, and 36 of 47 n-type ones, and in wide gaps the limits can be too hopeful by 0.7 eV or more."}, "notes": ["A limit is the Fermi level at which the first of these native defects costs nothing, and says nothing of whether a dopant dissolves or is shallow.", "The remaining notes are on the crystal's structure and ground state.", "The gap in r²SCAN+rVV10 is typically 20 to 30% too narrow, by our tests."], "structure": {"cell": {"a": 7.793, "b": 8.143, "c": 7.886, "alpha": 98.66, "beta": 91.12, "gamma": 94.31}, "sites": [["Nb", "2i", 0.0921, 0.1371, 0.1006], ["Nb", "2i", 0.4133, 0.3958, 0.3591], ["S", "2i", 0.0087, 0.5847, 0.7934], ["S", "2i", 0.0323, 0.8592, 0.1928], ["S", "2i", 0.0916, 0.3104, 0.4102], ["S", "2i", 0.1781, 0.0031, 0.8114], ["S", "2i", 0.2301, 0.4304, 0.084], ["S", "2i", 0.3503, 0.6933, 0.4632], ["S", "2i", 0.3978, 0.0927, 0.2061], ["S", "2i", 0.4258, 0.3343, 0.6635], ["S", "2i", 0.4398, 0.7371, 0.8947]], "relaxed_in": "r²SCAN+rVV10", "starting_structure": "a guess, made by putting other elements into another crystal's structure, and relaxing or resizing it with learned potentials"}, "values": {"host_band_gap_eV": 2.04, "p_type_limit_above_valence_band_eV": null, "n_type_limit_below_conduction_band_eV": null, "growth_for_these_limits": "the only one that competing phases leave"}, "ground_state": {"method": "r²SCAN+rVV10", "program": "our DFT code", "energy_above_hull_meV_per_atom": 26, "magnetic_order": "none"}, "notes_on_the_results": {"notes": ["The limits are from vacancies of Nb and S; the vacancies of whole S₃ and S₂ groups; interstitial Nb and S; the antisites Nb on S and S on Nb. Of the sites of S, only three were calculated. Net charges are in brackets, with any spin. The elements' usual charges are no guide here, so each is taken with its electrons paired at growing charges of both signs, up to one that is too great for it, and beyond 4 only as far as its ions' full charges lead. Unpaired electrons are tried where one of those states has a level for them. A listed state needn't be the defect's stable one anywhere in the gap, and at a high charge may include carriers that the host traps beside it. A defect that rebuilds its bonds in a way that wasn't calculated may cost less, which would make a limit too hopeful. No group was calculated as an interstitial. The supercell has 66 atoms, and its images lie 11.2 Å apart. There, at one mean-value k-point, away from Γ, VASP relaxed 167 defect structures with PBEsol, and then, with r²SCAN+rVV10, each defect's best at each charge that it held. A relaxation stops, often at its first step in the second functional, once it is predicted to gain under 4 meV more in the first or 8 meV in the second, and that gain is counted. One that runs out of steps may have up to 50 meV left. The size correction (after Kumagai and Oba) uses a static permittivity of 5.3 to 9.1 by axis.", "Aligned by the mean electrostatic potential, HSE06's valence-band top lies 0.35 eV below r²SCAN+rVV10's, and its conduction-band bottom 0.37 eV above r²SCAN+rVV10's, whose gap is 1.33 eV with the supercell's settings. The chemical potentials are bounded by the crystal's competing phases, calculated in our DFT code with r²SCAN+rVV10 at 0 K. Any lower form of its own formula is ignored. These energies put the crystal 26 meV per atom above its competing phases of other formulas, which is within the functional's error, so it is taken as level with them, which narrows the chemical potentials' range or fixes them.", "p-type limit: not settled, since the whole cell rearranged around one form of Nb on S (3+, spin 1), which might pin first. The structures that did settle put it at −0.65 eV or more, counted from the valence-band top into the gap. Only with the Fermi level at that value would the S vacancy (+, spin 1/2) cost nothing. This is with chemical potentials, counted from the elements at 0 K, of −3.89 eV for Nb and 0.00 eV for S, in equilibrium with elemental S and solid NbS₃ from the Materials Project.", "In that growth, with the Fermi level at the valence-band top, the formation energies, in the order in which the donors would pin it, are 0.65 eV for the S vacancy (+, spin 1/2), 1.55 eV for the S vacancy (2+), 3.57 eV for Nb on S (3+, spin 1), 3.81 eV for interstitial Nb (3+), 2.77 eV for interstitial S (2+), 2.81 eV for Nb on S (2+, spin 1/2), 3.19 eV for interstitial Nb (2+, spin 1/2), 3.35 eV for the S₂ vacancy (2+), 1.80 eV for the Nb vacancy (+), 1.96 eV for S on Nb (+), 4.31 eV for the S₃ vacancy (2+), 2.83 eV for Nb on S (+), 3.00 eV for interstitial Nb (+), 3.13 eV for the S₂ vacancy (+, spin 1/2) and 3.91 eV for the S₃ vacancy (+, spin 1/2). Where a defect costs more at a greater charge, by these energies it never takes that charge with the Fermi level in the gap. For a lower form of Nb on S (+) there is only a rough estimate from PBEsol, by which it would pin the Fermi level later. Around the S vacancy (+, spin 1/2), its nearest S (at first 2.06 Å away) moves about 0.4 Å inwards, and its nearest Nb (at first 2.47 Å away) moves about 0.05 Å outwards.", "n-type limit: not settled, since the whole cell rearranged around one form of the Nb vacancy (5−), one form of the S vacancy (4−), the S₂ vacancy (4−), one form of interstitial S (4−) and S on Nb (5−), which might pin first. The structures that did settle put it at 0.58 eV or more, counted from the conduction-band bottom into the gap. With the Fermi level at that value, the S vacancy (3−, spin 1/2) costs nothing. This is in the same growth.", "In that growth, with the Fermi level at the conduction-band bottom, the formation energies, in the order in which the acceptors would pin it, are −1.73 eV for the S vacancy (3−, spin 1/2), −1.06 eV for the S vacancy (2−), −0.98 eV for the S₂ vacancy (3−, spin 1/2), −1.05 eV for the Nb vacancy (4−, spin 1/2), −0.52 eV for the Nb vacancy (2−, spin 1/2), −0.43 eV for the S₂ vacancy (2−), −0.63 eV for interstitial S (3−, spin 1/2), −0.82 eV for the Nb vacancy (5−), −0.53 eV for interstitial S (4−), −0.46 eV for the S vacancy (4−), −0.32 eV for S on Nb (3−), −0.29 eV for the Nb vacancy (3−), −0.04 eV for interstitial S (2−), 0.25 eV for the S₃ vacancy (3−, spin 1/2), 0.15 eV for the Nb vacancy (−), 0.42 eV for Nb on S (2−, spin 1/2), 0.55 eV for the S₃ vacancy (2−), 0.30 eV for interstitial S (−, spin 1/2), 0.91 eV for Nb on S (−), 1.01 eV for S on Nb (−) and 1.14 eV for the S₃ vacancy (−, spin 1/2). Where a defect costs more at a greater charge, by these energies it never takes that charge with the Fermi level in the gap. For the Nb vacancy (6−), the S₃ vacancy (4−), interstitial Nb (−), interstitial Nb (3−), Nb on S (3−), Nb on S (4−) and S on Nb (7−) there is only a rough estimate from PBEsol, by which each would pin the Fermi level later. Around the S vacancy (3−, spin 1/2), one S atom nearby moves 2.3 Å, to lie between two empty sites, and then has 1 S at 2.06 Å and 1 Nb at 2.48 Å, while one other S atom moves 2.2 Å towards the site.", "The Nb vacancy (3+), the Nb vacancy (2+), the S vacancy (4+), the S vacancy (3+), the S₃ vacancy (4+), the S₃ vacancy (3+), the S₂ vacancy (4+), the S₂ vacancy (3+), interstitial Nb (5+), interstitial Nb (4+), interstitial S (4+), interstitial S (+), interstitial S (3+), Nb on S (5+), Nb on S (4+), S on Nb (3+) and S on Nb (2+) are left out, since each doesn't hold that charge here, and takes electrons from the valence band or from distant atoms. Whether a defect holds a charge was tested only in PBEsol or r²SCAN, so a state that is left out might be held with the Fermi level between r²SCAN's band edge and HSE06's. A hole or an electron in a wide orbital that is made of a band's own states is taken to move with that band's edge from r²SCAN to HSE06. The formation energies above include that change, which is 0.70 eV for the Nb vacancy (+), 0.70 eV for the S vacancy (2+) and 1.39 eV for interstitial S (2+)."]}, "run_times": {"this_property": ["Our DFT code, r²SCAN single point (22 atoms, 3×3×3 k-mesh): 8 s on 4 vCPUs (AMD EPYC).", "Our DFT code, r²SCAN single point (22 atoms, 90 k-points): 12 s on 16 vCPUs (AMD EPYC).", "Our DFT code, r²SCAN single point with band energies, 3 runs (22 atoms, 3×3×3 k-mesh): from 7 s (bands at 15 k-points) to 18 s (bands at 107 k-points) on 16 vCPUs (AMD EPYC), summing to 35 s.", "Our DFT code, HSE06 single point with band energies (22 atoms, 36 k-points, bands at 3 k-points): 4.4 min on 32 vCPUs (AMD EPYC).", "Our DFT code, r²SCAN single point with band energies (22 atoms, 48 k-points, bands at 4 k-points): 10 s on 16 vCPUs (AMD EPYC).", "Our DFT code, r²SCAN DFPT Γ-point phonons, permittivity and Born charges with their ground state (22 atoms, 48 k-points, further k-points of its own for the field's response): 2.6 min on 16 vCPUs (AMD EPYC).", "pydefect, finite-size charge corrections, 208 runs: 2 to 4 s each on 4 vCPUs, summing to 8.9 min.", "Its runs, timed or not, include those on the perfect crystal, and any on an element, but not those behind its hull of competing phases."]}}